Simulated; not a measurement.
{"formula": "Ba2MgSn7", "space_group": "P-4m2", "property": "electric field gradients and quadrupole couplings", "method": {"name": "r²SCAN", "program": "dft", "known_error": "In our tests on 74 crystals, 83 quadrupole couplings of various elements lay typically 10% from the measured ones, and within 25% four times in five, though small ones can be far off."}, "notes": ["The gradients are for atoms at rest. Vzz is the tensor's principal value of largest size. A coupling is the size of eQVzz/h, for the isotope's tabulated quadrupole moment Q (Stone, IAEA, INDC(NDS)-0833, 2021). A site's number counts its element's sites in the structure's order.", "Spin–orbit coupling is left out, which can move the gradients at and beside Sn. In our tests it moved some heavy elements' by next to nothing, and Bi's in Bi₂Se₃ by over half.", "The remaining notes are on the crystal's structure and ground state.", "r²SCAN puts grey tin, the reference for Sn, about 0.1 eV per atom too far below white tin, the metal (against the real difference in Mehl et al., arXiv:2010.07168). So a metal's formation energy can be about 0.1 eV too high for each Sn atom, as our fit to measured intermetallics also finds, with a wide scatter. That changes its energy above the hull only where elemental Sn is a competing phase."], "caution": "Some of these results are doubtful; see the notes after them.", "values": {"sites": {"Ba": {"Vzz_1e21_V_per_m2": -1.65, "asymmetry": 0.06, "isotope": "137Ba", "quadrupole_coupling_size_MHz": 9.42, "highest_NQR_line_MHz": 4.71}, "Mg": {"Vzz_1e21_V_per_m2": -0.09, "asymmetry": 0.0, "Vzz_axis": "along c", "isotope": "25Mg", "quadrupole_coupling_size_MHz": 0.439, "highest_NQR_line_MHz": 0.132}, "Sn1": {"Vzz_1e21_V_per_m2": -7.95, "asymmetry": 0.0}, "Sn2": {"Vzz_1e21_V_per_m2": -10.8, "asymmetry": 0.0}, "Sn3": {"Vzz_1e21_V_per_m2": -11.1, "asymmetry": 0.0}, "Sn4": {"Vzz_1e21_V_per_m2": 0.59, "asymmetry": 0.87}, "Sn5": {"Vzz_1e21_V_per_m2": -17.9, "asymmetry": 0.01}}}, "structure": {"cell": {"a": 5.274, "c": 11.747}, "sites": [["Ba", "2g", 0, 0.5, 0.2536], ["Mg", "1a", 0, 0, 0], ["Sn", "1b", 0.5, 0.5, 0], ["Sn", "1c", 0.5, 0.5, 0.5], ["Sn", "1d", 0, 0, 0.5], ["Sn", "2g", 0, 0.5, 0.6202], ["Sn", "2g", 0, 0.5, 0.8767]], "relaxed_in": "r²SCAN", "starting_structure": "a calculated one from the Alexandria database"}, "ground_state": {"method": "r²SCAN", "program": "dft", "energy_above_hull_meV_per_atom": 104, "magnetic_order": "none"}, "notes_on_the_results": {"notes": ["At Ba, Sn1, Sn2, Sn3, Sn4 and Sn5, a coarser mesh of k-points may change the gradient by up to a quarter, or by 0.04 × 10²¹ V/m² where it is small.", "Where the asymmetry is near 1, Vzz's sign and axis say little."]}, "run_times": {"this_property": ["r²SCAN single point with electric field gradients, 2 runs (10 atoms): 15 s (576 k-points) and 31 s (1,210 k-points) on 16 vCPUs (AMD EPYC)."]}}